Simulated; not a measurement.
{"formula": "BaAgAsS4", "space_group": "I-4", "property": "refractive index and optical absorption", "method": {"name": "r²SCAN+rVV10 by independent particles, moved to HSE06's gap, without excitons, local fields, phonons or spin–orbit coupling", "program": "dft", "known_error": "In our tests on 54 crystals with direct gaps over 1.2 eV, it missed the refractive index measured below the gap by 3% on average, while Abbe numbers were about a quarter too high, and absorption near the edge was often only half the measured."}, "notes": ["Local fields, which are strong in a molecule or a molecular ion, would lower the index most along its bonds, and can halve the birefringence.", "The onsets share the error of HSE06's gap. In our tests on 80 compounds of Cu or Ag, HSE06 missed the measured gap by 0.35 eV on average, and was usually too narrow.", "The remaining notes are on the crystal's structure and ground state.", "r²SCAN+rVV10 puts Cu's and Ag's filled d levels too high, so such a compound's gap is typically 0.6 to 1.1 eV too narrow, and can close."], "structure": {"cell": {"a": 7.256, "c": 7.755}, "sites": [["Ag", "2a", 0, 0, 0], ["Ba", "2b", 0, 0, 0.5], ["As", "2c", 0, 0.5, 0.25], ["S", "8g", 0.1526, 0.2802, 0.121]], "relaxed_in": "r²SCAN+rVV10", "starting_structure": "a calculated one from the Alexandria database"}, "values": {"refractive_index_at_long_wavelengths": 2.26, "electronic_permittivity": 5.12, "refractive_index_at_589_nm": 2.45, "refractive_index_at_589_nm_by_polarisation": {"across c": 2.53, "along c": 2.27}, "birefringence_at_long_wavelengths": 0.237, "birefringence_at_589_nm": 0.265, "abbe_number": null, "onset_of_direct_absorption_at_1_per_μm_eV": 2.65, "onset_above_band_gap_eV": 0.05, "onset_of_direct_absorption_at_10_per_μm_eV": 2.78, "direct_absorption_at_589_nm_per_μm": 0, "efficiency_of_an_ideal_solar_cell_0.5_μm_thick_by_direct_absorption_percent": 9.3}, "ground_state": {"method": "r²SCAN+rVV10", "program": "dft", "energy_above_hull_meV_per_atom": 133, "magnetic_order": "none"}, "notes_on_the_results": {"notes": ["Every transition is moved up by 0.76 eV, which makes the least direct gap 2.63 eV, as in HSE06. The band gap in HSE06 is 2.60 eV, and without phonons nothing is absorbed between the two.", "The transition across r²SCAN+rVV10's least direct gap, at Γ, is weak: its Kane energy 2|p|²/m is 0.92 eV, as a mean over polarisations (0.00 across c and 2.8 along c). The first transition at that point whose mean Kane energy is 1 eV or more lies 0.84 eV higher.", "The polarisations' onsets lie close together: their spread, from where one reaches 1 per μm to where all do, is 0.02 eV.", "Up to 10 eV, the mean ε₂, smoothed by 0.1 eV, has 6 peaks, of which the lowest in energy and the most prominent are 3.7 at 2.9 eV, 6.6 at 5.0 eV, 7.5 at 5.8 eV and 6.4 at 8.1 eV.", "The mean index rises by 0.2730 from 656 to 486 nm, for an Abbe number of 5.3, which doesn't count, since the crystal absorbs at or near those wavelengths.", "Sunlight (AM1.5G) offers 5.1 mA/cm² above the band gap of 2.60 eV, of which a film 500 nm thick on a mirror, with no reflection at its front, absorbs 4.4. With only the radiative loss of a perfect absorber with that gap, a film's efficiency would be 9.3%."]}, "run_times": {"this_property": ["HSE06 single point with band energies (7 atoms, 4×4×4 k-mesh, bands at 3 k-points): 17 s on 16 vCPUs (AMD EPYC).", "r²SCAN+rVV10 single point with independent-particle optics (7 atoms, 96 k-points, 48-point k-mesh for the optics, 76 bands, k·p interpolation between the k-points): 32 s on 4 vCPUs (AMD EPYC).", "r²SCAN+rVV10 single point with independent-particle optics (7 atoms, 96 k-points, 1 k-point for the optics, 19 empty bands): 22 s on 4 vCPUs (AMD EPYC).", "Together these used 8.1 vCPU-minutes."]}}